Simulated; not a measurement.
{"formula": "In2BP3O12", "space_group": "P6_3/m", "property": "infrared spectrum", "method": {"name": "r²SCAN, from the harmonic vibrations at Γ and the Born charges", "program": "dft", "known_error": "In our tests of r²SCAN on 200 measured infrared and Raman lines of 41 crystals, half of the frequencies were within 1.6% and nine in ten within 7%, soft ones worst, but no intensity was compared with a measurement."}, "notes": ["By symmetry, the optical modes are 10Ag + 7E1g + 11E2g, seen in Raman spectra alone; 7Au + 10E1u, seen in infrared spectra alone; and 8Bg + 10Bu + 7E2u, seen in neither.", "Only a few kinds of bond are examined in naming a mode's motion, so it may also stretch others.", "The lines are at their harmonic, transverse frequencies. Stability away from Γ wasn't calculated. Intensities are areas, averaged over directions and for a mole of the formula as it's written. A relative one has the largest as 100, and is null where symmetry forbids the line. Brackets give the direction of the field that is absorbed. Only the main shares of the kinetic energy are given.", "The remaining notes are on the crystal's structure and ground state.", "The gap in r²SCAN is typically 20 to 30% too narrow, by our tests."], "caution": "Some of these results are doubtful; see the notes after them.", "structure": {"cell": {"a": 8.205, "c": 7.8}, "sites": [["In", "4f", "1/3", "2/3", 0.0447], ["B", "2a", 0, 0, 0.25], ["P", "6h", 0.3501, 0.0417, 0.25], ["O", "6h", 0.0612, 0.1878, 0.25], ["O", "6h", 0.1244, 0.5131, 0.25], ["O", "12i", 0.1542, 0.735, 0.5866]], "relaxed_in": "r²SCAN", "starting_structure": "a measured one from the Crystallography Open Database"}, "values": {"infrared_active_lines": 17, "strongest_line_cm-1": 1082, "its_intensity_km_per_mol": 2912, "total_intensity_km_per_mol": 14778, "highest_polar_longitudinal_frequency_cm-1": 1447, "lines": [{"frequency_cm-1": 63, "symmetry": "Bg", "relative_intensity": null, "raman_active": false, "kinetic_energy": "O 60%, In 35%"}, {"frequency_cm-1": 76, "symmetry": "E1g", "relative_intensity": null, "raman_active": true, "kinetic_energy": "In 57%, O 38%"}, {"frequency_cm-1": 76, "symmetry": "E2u", "relative_intensity": null, "raman_active": false, "kinetic_energy": "O 52%, In 40%"}, {"frequency_cm-1": 105, "symmetry": "E2u", "relative_intensity": null, "raman_active": false, "kinetic_energy": "O 59%, In 30%"}, {"frequency_cm-1": 107, "symmetry": "E1g", "relative_intensity": null, "raman_active": true, "kinetic_energy": "O 76%"}, {"frequency_cm-1": 118, "symmetry": "E2g", "relative_intensity": null, "raman_active": true, "kinetic_energy": "In 54%, O 31%"}, {"frequency_cm-1": 142, "symmetry": "Bg", "relative_intensity": null, "raman_active": false, "kinetic_energy": "O 60%, In 36%"}, {"frequency_cm-1": 148, "symmetry": "Au (∥ c)", "relative_intensity": 7, "raman_active": false, "kinetic_energy": "O 70%, In 25%"}, {"frequency_cm-1": 155, "symmetry": "Ag", "relative_intensity": null, "raman_active": true, "kinetic_energy": "In 55%, O 29%, P 17%"}, {"frequency_cm-1": 169, "symmetry": "E2g", "relative_intensity": null, "raman_active": true, "kinetic_energy": "O 60%, P 22%", "motion": "shifts BP₃O₁₂ groups"}, {"frequency_cm-1": 179, "symmetry": "Bu", "relative_intensity": null, "raman_active": false, "kinetic_energy": "O 48%, In 39%"}, {"frequency_cm-1": 200, "symmetry": "E1g", "relative_intensity": null, "raman_active": true, "kinetic_energy": "O 90%", "motion": "bends BP₃O₁₂ groups"}, {"frequency_cm-1": 201, "symmetry": "E1u (⊥ c)", "relative_intensity": 16, "raman_active": false, "kinetic_energy": "O 66%, In 20%", "motion": "bends BP₃O₁₂ groups"}, {"frequency_cm-1": 204, "symmetry": "E2u", "relative_intensity": null, "raman_active": false, "kinetic_energy": "O 82%", "motion": "bends BP₃O₁₂ groups"}, {"frequency_cm-1": 210, "symmetry": "Bg", "relative_intensity": null, "raman_active": false, "kinetic_energy": "O 68%", "motion": "bends BP₃O₁₂ groups"}, {"frequency_cm-1": 212, "symmetry": "Ag", "relative_intensity": null, "raman_active": true, "kinetic_energy": "O 70%, In 18%"}, {"frequency_cm-1": 217, "symmetry": "Au (∥ c)", "relative_intensity": 0, "raman_active": false, "kinetic_energy": "O 74%, B 16%", "motion": "bends BP₃O₁₂ groups"}, {"frequency_cm-1": 223, "symmetry": "E1u (⊥ c)", "relative_intensity": 7, "raman_active": false, "kinetic_energy": "O 53%, In 27%"}, {"frequency_cm-1": 227, "symmetry": "E2g", "relative_intensity": null, "raman_active": true, "kinetic_energy": "O 66%, In 16%", "motion": "bends BP₃O₁₂ groups"}, {"frequency_cm-1": 234, "symmetry": "Bg", "relative_intensity": null, "raman_active": false, "kinetic_energy": "O 68%, P 20%"}, {"frequency_cm-1": 234, "symmetry": "Au (∥ c)", "relative_intensity": 4, "raman_active": false, "kinetic_energy": "O 81%", "motion": "bends BP₃O₁₂ groups"}, {"frequency_cm-1": 236, "symmetry": "Bu", "relative_intensity": null, "raman_active": false, "kinetic_energy": "O 54%, In 24%, P 21%", "motion": "turns BP₃O₁₂ groups"}, {"frequency_cm-1": 238, "symmetry": "E1g", "relative_intensity": null, "raman_active": true, "kinetic_energy": "O 71%, In 27%", "motion": "bends BP₃O₁₂ groups"}, {"frequency_cm-1": 240, "symmetry": "E2u", "relative_intensity": null, "raman_active": false, "kinetic_energy": "O 79%, In 19%", "motion": "bends BP₃O₁₂ groups"}, {"frequency_cm-1": 282, "symmetry": "Ag", "relative_intensity": null, "raman_active": true, "kinetic_energy": "O 59%, P 22%, In 19%", "motion": "bends BP₃O₁₂ groups"}, {"frequency_cm-1": 286, "symmetry": "Bu", "relative_intensity": null, "raman_active": false, "kinetic_energy": "O 61%, In 23%, P 16%", "motion": "bends BP₃O₁₂ groups"}, {"frequency_cm-1": 326, "symmetry": "Bu", "relative_intensity": null, "raman_active": false, "kinetic_energy": "O 82%", "motion": "bends BP₃O₁₂ groups"}, {"frequency_cm-1": 329, "symmetry": "Ag", "relative_intensity": null, "raman_active": true, "kinetic_energy": "O 89%", "motion": "bends BP₃O₁₂ groups"}, {"frequency_cm-1": 356, "symmetry": "E1u (⊥ c)", "relative_intensity": 7, "raman_active": false, "kinetic_energy": "O 83%", "motion": "bends BP₃O₁₂ groups"}, {"frequency_cm-1": 361, "symmetry": "E2g", "relative_intensity": null, "raman_active": true, "kinetic_energy": "O 80%", "motion": "bends BP₃O₁₂ groups"}, {"frequency_cm-1": 423, "symmetry": "E1u (⊥ c)", "relative_intensity": 6, "raman_active": false, "kinetic_energy": "O 87%", "motion": "bends BP₃O₁₂ groups"}, {"frequency_cm-1": 430, "symmetry": "E2g", "relative_intensity": null, "raman_active": true, "kinetic_energy": "O 89%", "motion": "bends BP₃O₁₂ groups"}, {"frequency_cm-1": 439, "symmetry": "E2u", "relative_intensity": null, "raman_active": false, "kinetic_energy": "O 98%", "motion": "bends BP₃O₁₂ groups"}, {"frequency_cm-1": 444, "symmetry": "Au (∥ c)", "relative_intensity": 8, "raman_active": false, "kinetic_energy": "O 85%", "motion": "bends BP₃O₁₂ groups"}, {"frequency_cm-1": 453, "symmetry": "E1g", "relative_intensity": null, "raman_active": true, "kinetic_energy": "O 94%", "motion": "bends BP₃O₁₂ groups"}, {"frequency_cm-1": 453, "symmetry": "Ag", "relative_intensity": null, "raman_active": true, "kinetic_energy": "O 90%", "motion": "bends BP₃O₁₂ groups"}, {"frequency_cm-1": 456, "symmetry": "Bu", "relative_intensity": null, "raman_active": false, "kinetic_energy": "O 91%", "motion": "bends BP₃O₁₂ groups"}, {"frequency_cm-1": 466, "symmetry": "Bg", "relative_intensity": null, "raman_active": false, "kinetic_energy": "O 88%", "motion": "bends BP₃O₁₂ groups"}, {"frequency_cm-1": 510, "symmetry": "E1u (⊥ c)", "relative_intensity": 18, "raman_active": false, "kinetic_energy": "O 65%, P 27%", "motion": "bends BP₃O₁₂ groups"}, {"frequency_cm-1": 516, "symmetry": "E2g", "relative_intensity": null, "raman_active": true, "kinetic_energy": "O 65%, P 26%", "motion": "bends BP₃O₁₂ groups"}, {"frequency_cm-1": 557, "symmetry": "Bu", "relative_intensity": null, "raman_active": false, "kinetic_energy": "O 67%, P 33%", "motion": "bends BP₃O₁₂ groups"}, {"frequency_cm-1": 572, "symmetry": "Ag", "relative_intensity": null, "raman_active": true, "kinetic_energy": "O 67%, P 30%", "motion": "bends BP₃O₁₂ groups"}, {"frequency_cm-1": 582, "symmetry": "Au (∥ c)", "relative_intensity": 9, "raman_active": false, "kinetic_energy": "O 61%, P 27%", "motion": "bends BP₃O₁₂ groups"}, {"frequency_cm-1": 586, "symmetry": "E2g", "relative_intensity": null, "raman_active": true, "kinetic_energy": "O 66%, P 32%", "motion": "bends BP₃O₁₂ groups"}, {"frequency_cm-1": 588, "symmetry": "E1u (⊥ c)", "relative_intensity": 22, "raman_active": false, "kinetic_energy": "O 64%, P 33%", "motion": "bends BP₃O₁₂ groups"}, {"frequency_cm-1": 595, "symmetry": "E1g", "relative_intensity": null, "raman_active": true, "kinetic_energy": "O 72%, P 26%", "motion": "bends BP₃O₁₂ groups"}, {"frequency_cm-1": 598, "symmetry": "Bg", "relative_intensity": null, "raman_active": false, "kinetic_energy": "O 63%, B 17%, P 17%", "motion": "bends BP₃O₁₂ groups"}, {"frequency_cm-1": 599, "symmetry": "E2u", "relative_intensity": null, "raman_active": false, "kinetic_energy": "O 71%, P 26%", "motion": "bends BP₃O₁₂ groups"}, {"frequency_cm-1": 632, "symmetry": "Au (∥ c)", "relative_intensity": 8, "raman_active": false, "kinetic_energy": "B 66%, O 31%", "motion": "bends BP₃O₁₂ groups"}, {"frequency_cm-1": 673, "symmetry": "Bu", "relative_intensity": null, "raman_active": false, "kinetic_energy": "O 53%, P 46%", "motion": "stretches P–O"}, {"frequency_cm-1": 673, "symmetry": "Ag", "relative_intensity": null, "raman_active": true, "kinetic_energy": "O 54%, P 46%", "motion": "stretches P–O"}, {"frequency_cm-1": 675, "symmetry": "Bg", "relative_intensity": null, "raman_active": false, "kinetic_energy": "B 62%, O 35%", "motion": "bends BP₃O₁₂ groups"}, {"frequency_cm-1": 886, "symmetry": "E1u (⊥ c)", "relative_intensity": 38, "raman_active": false, "kinetic_energy": "O 64%, P 25%", "motion": "stretches P–O"}, {"frequency_cm-1": 888, "symmetry": "E2g", "relative_intensity": null, "raman_active": true, "kinetic_energy": "O 62%, P 26%", "motion": "stretches P–O"}, {"frequency_cm-1": 964, "symmetry": "E2g", "relative_intensity": null, "raman_active": true, "kinetic_energy": "O 77%, P 22%", "motion": "stretches P–O"}, {"frequency_cm-1": 966, "symmetry": "E1u (⊥ c)", "relative_intensity": 66, "raman_active": false, "kinetic_energy": "O 79%, P 19%", "motion": "stretches P–O"}, {"frequency_cm-1": 1041, "symmetry": "Bu", "relative_intensity": null, "raman_active": false, "kinetic_energy": "O 88%", "motion": "stretches P–O"}, {"frequency_cm-1": 1052, "symmetry": "Ag", "relative_intensity": null, "raman_active": true, "kinetic_energy": "O 81%, P 19%", "motion": "stretches P–O"}, {"frequency_cm-1": 1072, "symmetry": "E2g", "relative_intensity": null, "raman_active": true, "kinetic_energy": "O 70%, P 29%", "motion": "stretches P–O"}, {"frequency_cm-1": 1082, "symmetry": "E1u (⊥ c)", "relative_intensity": 100, "raman_active": false, "kinetic_energy": "O 68%, P 31%", "motion": "stretches P–O"}, {"frequency_cm-1": 1099, "symmetry": "Ag", "relative_intensity": null, "raman_active": true, "kinetic_energy": "O 76%, P 24%", "motion": "stretches P–O"}, {"frequency_cm-1": 1144, "symmetry": "E1g", "relative_intensity": null, "raman_active": true, "kinetic_energy": "O 60%, P 40%", "motion": "stretches P–O antisymmetrically"}, {"frequency_cm-1": 1149, "symmetry": "E2u", "relative_intensity": null, "raman_active": false, "kinetic_energy": "O 59%, P 41%", "motion": "stretches P–O antisymmetrically"}, {"frequency_cm-1": 1165, "symmetry": "Bu", "relative_intensity": null, "raman_active": false, "kinetic_energy": "O 88%", "motion": "stretches B–O symmetrically"}, {"frequency_cm-1": 1187, "symmetry": "Ag", "relative_intensity": null, "raman_active": true, "kinetic_energy": "O 84%, P 16%", "motion": "stretches B–O symmetrically"}, {"frequency_cm-1": 1190, "symmetry": "Au (∥ c)", "relative_intensity": 90, "raman_active": false, "kinetic_energy": "O 61%, P 39%", "motion": "stretches P–O antisymmetrically"}, {"frequency_cm-1": 1202, "symmetry": "Bu", "relative_intensity": null, "raman_active": false, "kinetic_energy": "O 67%, P 33%", "motion": "stretches P–O antisymmetrically"}, {"frequency_cm-1": 1229, "symmetry": "Bg", "relative_intensity": null, "raman_active": false, "kinetic_energy": "O 58%, P 42%", "motion": "stretches P–O antisymmetrically"}, {"frequency_cm-1": 1377, "symmetry": "E2g", "relative_intensity": null, "raman_active": true, "kinetic_energy": "B 65%, O 34%", "motion": "stretches B–O antisymmetrically"}, {"frequency_cm-1": 1390, "symmetry": "E1u (⊥ c)", "relative_intensity": 100, "raman_active": false, "kinetic_energy": "B 66%, O 33%", "motion": "stretches B–O antisymmetrically"}]}, "ground_state": {"method": "r²SCAN", "program": "dft", "energy_above_hull_meV_per_atom": 11, "magnetic_order": "none"}, "notes_on_the_results": {"notes": ["The second strongest line, at 1390 cm⁻¹, is 100% as strong as the strongest, so a small error could make them change places.", "The Born charges, as means over directions and each element's atoms, are 3.46 for In, 2.43 for B, 3.73 for P and −1.71 for O. A line's dipole needn't follow from the mean Born charges, since their principal values run from 0.85 to 3.22 for B and from −3.28 to −0.75 for O."]}, "run_times": {"this_property": ["r²SCAN DFPT Γ-point phonons, permittivity and Born charges with their ground state (36 atoms, 3×3×3 k-mesh, further k-points of its own for the field's response): 1.7 min on 16 vCPUs (AMD EPYC)."]}}